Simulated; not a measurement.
{"formula": "Ho2S3", "space_group": "P2_1/m", "property": "elastic stiffness", "method": {"name": "r²SCAN, from the stresses under strains of about 1% with the atoms relaxed, at 0 K", "program": "our DFT code", "known_error": "In our tests of r²SCAN on semiconductors and insulators without moments, the bulk modulus was typically 6% from the measured one (167 crystals), and the shear modulus 4%, mostly too high (57)."}, "notes": ["The constants are the independent ones, in Voigt's notation, with x along a and y in the plane of a and b.", "The first three moduli are a polycrystal's, as Hill's means of Reuss's and Voigt's bounds, and they give the sound speeds and the Debye temperature. The hydrostatic bulk modulus is a single crystal's, in the limit of zero pressure. The minimum conductivity is Cahill's estimate of what vibrations alone would carry in the same solid fully disordered, at high temperature, and isn't the crystal's.", "An elastically stable crystal can still have unstable vibrations.", "With 4f held in the core, any softening from those electrons' order or their response to a strain is left out. In our tests on 19 such crystals of trivalent lanthanides, eight of them elements, the bulk modulus was typically 4% from the measured one.", "The remaining notes are on the crystal's structure and ground state.", "Ho is calculated as trivalent, with its 4f electrons held in the core, so their moment and levels are left out. Its PAW file is pslibrary's, regenerated with an added f projector that was set by agreement with VASP.", "The gap in r²SCAN is typically 20 to 30% too narrow, by our tests."], "caution": "The crystal's structure or ground state is in some doubt; see the notes after the results.", "values": {"bulk_modulus_GPa": 74.4, "shear_modulus_GPa": 35.5, "young_modulus_GPa": 91.8, "poisson_ratio": 0.29, "elastically_stable": true, "elastic_constants_GPa": {"C11": 140, "C12": 44.2, "C13": 58.4, "C22": 126, "C23": 45.5, "C33": 111, "C44": 41.6, "C55": 37.0, "C66": 26.0, "C15": -0.3, "C25": -0.7, "C35": 1.3, "C46": 0.0}, "density_g_per_cm3": 6.05, "hydrostatic_bulk_modulus_GPa": 74.0, "bulk_modulus_bounds_GPa": [74.0, 74.8], "shear_modulus_bounds_GPa": [34.7, 36.2], "universal_anisotropy_index": 0.21, "bulk_over_shear_modulus": 2.1, "young_moduli_along_x_y_z_GPa": [106, 103, 79.8], "linear_compressibilities_along_x_y_z_per_TPa": [3.42, 4.86, 5.23], "longitudinal_sound_speed_km_per_s": 4.49, "transverse_sound_speed_km_per_s": 2.42, "mean_sound_speed_km_per_s": 2.7, "debye_temperature_K": 281, "minimum_lattice_thermal_conductivity_W_per_m_K": 0.63}, "measured": ["Measured: density 5.92 g/cm³ (monoclinic)."], "structure": {"cell": {"a": 10.125, "b": 3.997, "c": 17.544, "beta": 98.63}, "sites": [["Ho", "2e", 0.0133, 0.25, 0.1009], ["Ho", "2e", 0.3112, 0.25, 0.4798], ["Ho", "2e", 0.3124, 0.25, 0.7794], ["Ho", "2e", 0.3757, 0.25, 0.0699], ["Ho", "2e", 0.67, 0.25, 0.7184], ["Ho", "2e", 0.9513, 0.25, 0.3852], ["S", "2e", 0.1325, 0.25, 0.9687], ["S", "2e", 0.1814, 0.25, 0.3185], ["S", "2e", 0.231, 0.25, 0.6272], ["S", "2e", 0.4479, 0.25, 0.9247], ["S", "2e", 0.4929, 0.25, 0.2321], ["S", "2e", 0.5488, 0.25, 0.5758], ["S", "2e", 0.7896, 0.25, 0.8686], ["S", "2e", 0.8623, 0.25, 0.2177], ["S", "2e", 0.8845, 0.25, 0.5326]], "relaxed_in": "r²SCAN", "starting_structure": "a calculated one from the Materials Project"}, "ground_state": {"method": "r²SCAN", "program": "our DFT code", "energy_above_hull_meV_per_atom": 8, "magnetic_order_without_4f_moments": "none"}, "notes_on_the_results": {"notes": ["The remaining notes are on the crystal's structure and ground state.", "The crystal lies 8 meV per atom above another structure of this formula, one built by analogy with a form of Tm₂S₃, in space group Ia-3."]}, "run_times": {"this_property": ["Our DFT code, r²SCAN relaxation in a fixed cell for the elastic constants, 9 runs (30 atoms, 30 k-points): from 28 s (4 steps) to 50 s (5 steps) on 16 vCPUs (AMD EPYC), summing to 5.9 min."]}}